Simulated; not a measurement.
{"formula": "Sr3Ag2Sc2O5S2", "space_group": "I4/mmm", "property": "refractive index and optical absorption", "method": {"name": "r²SCAN by independent particles, moved to HSE06's gap, without excitons, local fields, phonons or spin–orbit coupling", "program": "dft", "known_error": "In our tests on 54 crystals with direct gaps over 1.2 eV, it missed the refractive index measured below the gap by 3% on average, while Abbe numbers were about a quarter too high, and absorption near the edge was often only half the measured."}, "notes": ["The onsets share the error of HSE06's gap. In our tests on 80 compounds of Cu or Ag, HSE06 missed the measured gap by 0.35 eV on average, and was usually too narrow.", "The remaining notes are on the crystal's structure and ground state.", "r²SCAN puts Cu's and Ag's filled d levels too high, so such a compound's gap is typically 0.8 to 1.5 eV too narrow, and can close."], "values": {"refractive_index_at_long_wavelengths": 2.21, "electronic_permittivity": 4.89, "refractive_index_at_589_nm": 2.32, "refractive_index_at_589_nm_by_polarisation": {"across c": 2.31, "along c": 2.35}, "birefringence_at_long_wavelengths": 0.046, "birefringence_at_589_nm": 0.043, "abbe_number": null, "onset_of_direct_absorption_at_1_per_μm_eV": 2.54, "onset_above_band_gap_eV": 0.02, "onset_of_direct_absorption_at_10_per_μm_eV": 4.11, "direct_absorption_at_589_nm_per_μm": 0, "efficiency_of_an_ideal_solar_cell_0.5_μm_thick_by_direct_absorption_percent": 11.3}, "structure": {"cell": {"a": 4.109, "c": 27.168}, "sites": [["Ag", "4d", 0, 0.5, 0.25], ["Sr", "2a", 0, 0, 0], ["Sr", "4e", 0, 0, 0.1368], ["Sc", "4e", 0, 0, 0.4275], ["O", "2b", 0, 0, 0.5], ["O", "8g", 0, 0.5, 0.0816], ["S", "4e", 0, 0, 0.3136]], "relaxed_in": "r²SCAN", "starting_structure": "a calculated one from the Open Quantum Materials Database"}, "ground_state": {"method": "r²SCAN", "program": "dft", "energy_above_hull_meV_per_atom": 60, "magnetic_order": "none"}, "notes_on_the_results": {"notes": ["Every transition is moved up by 0.64 eV, which makes the least direct gap 2.52 eV, as in HSE06. That is also its band gap.", "The transition across r²SCAN's least direct gap, at Γ, is allowed: its Kane energy 2|p|²/m is 1.46 eV, as a mean over polarisations (2.2 across c and 0.00 along c). That is summed over the 2 transitions within about 0.03 eV of the lowest.", "Some polarisation reaches 1 per μm at 2.53 eV, and at 3.26 eV all of them do, a spread of 0.74 eV. By axis, it is first reached at 2.53 eV across c and 3.26 eV along c.", "Up to 10 eV, the mean ε₂, smoothed by 0.1 eV, has peaks of 6.6 at 6.2 eV and 7.3 at 8.1 eV.", "The mean index rises by 0.1753 from 656 to 486 nm, for an Abbe number of 7.5, which doesn't count, since the crystal absorbs at or near those wavelengths.", "Sunlight (AM1.5G) offers 6.0 mA/cm² above the band gap of 2.52 eV, of which a film 500 nm thick on a mirror, with no reflection at its front, absorbs 5.6. With only the radiative loss of a perfect absorber with that gap, a film's efficiency would be 11.3%."]}, "run_times": {"this_property": ["HSE06 single point with band energies (14 atoms, 49 k-points, bands at 2 k-points): 22 s on 16 vCPUs (AMD EPYC).", "r²SCAN single point with independent-particle optics, 2 runs (14 atoms, 81 k-points): 22 s (1 k-point for the optics, 47 empty bands) and 2.1 min (73 empty bands, k·p interpolation between the k-points) on 4 vCPUs (AMD EPYC).", "Together these used 16 vCPU-minutes."]}}